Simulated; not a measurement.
{"formula": "Ti8Al4C3O", "space_group": "P-3m1", "property": "orbital make-up of the electronic states", "method": {"name": "r²SCAN, with Löwdin's projections of the states", "program": "our DFT code", "known_error": "In our tests on 61 crystals, our DFT code and VASP agreed within 0.05 eV on a centre and 1 point on a share nine times in ten, but another choice of orbitals often changes a share by 10 to 60% of itself, and typically moves a centre by 0.1 eV, or by 0.3 for an early metal's d and 0.7 for a metal's p."}, "notes": ["Our DFT code projects the states on free atoms' orbitals, made orthogonal by Löwdin's method, and our own script averages over energy, so counts and shares are approximate.", "A shell's centre is the mean energy of the middle 80% of its filled states, over all its element's atoms, and its marks are the means around their 10% and 90% points. Its count includes its share of the bonds, so a formally empty shell has one too.", "What a shell has below the lowest energy that is counted, as in the 2s bands of N, O and F, is left out, so its count can be short.", "Energies are from the Fermi level, and states are counted down to −12 eV. A shell may have gaps between its marks, so its centre is a mean and needn't be a level. Weight in a distant band can pull a mark far out, and the centre too.", "Densities of states are of both spins, and are converged to about 5%, except beside narrow peaks and in dips. Those at the Fermi level are averaged over about 0.1 eV, so beside a steep edge they take in its tail.", "The rest of the states lies in shells that aren't named, such as most elements' outer s, or in no orbital, as between the atoms. Most metals' empty p shells aren't projected on, so their neighbours' counts and shares take in part of that weight."], "values": {"filled_shells": {"Ti 3d": {"electrons_per_atom": 2.8, "centre_eV": -2.14, "lower_mark_eV": -6.5, "upper_mark_eV": -0.4}, "Al 3p": {"electrons_per_atom": 2.4, "centre_eV": -2.69, "lower_mark_eV": -6.4, "upper_mark_eV": -0.9}, "C 2p": {"electrons_per_atom": 3.3, "centre_eV": -3.42, "lower_mark_eV": -4.8, "upper_mark_eV": -2.3}, "O 2p": {"electrons_per_atom": 4.9, "centre_eV": -7.71, "lower_mark_eV": -8.6, "upper_mark_eV": -6.8}}, "states_at_the_fermi_level_per_eV_per_atom": 0.35, "mean_states_per_eV_per_atom_in_ranges_from_the_fermi_level": {"−1.5 to 0 eV": 0.62, "−0.3 to 0 eV": 0.39, "0 to 0.3 eV": 0.37, "0 to 1.5 eV": 0.56}, "shares_at_the_fermi_level_percent": {"Ti 3d": 82, "Al 3p": 8, "O 2p": 2, "C 2p": 1, "the rest": 6}, "states_at_the_fermi_level_per_eV_per_atom_of_its_element": {"Ti 3d": 0.57, "Al 3p": 0.12, "C 2p": 0.025, "O 2p": 0.1}}, "structure": {"cell": {"a": 3.028, "c": 27.436}, "sites": [["Ti", "2d", "1/3", "2/3", 0.042], ["Ti", "2d", "1/3", "2/3", 0.2091], ["Ti", "2d", "1/3", "2/3", 0.5445], ["Ti", "2d", "1/3", "2/3", 0.7067], ["Al", "2d", "1/3", "2/3", 0.3763], ["Al", "2d", "1/3", "2/3", 0.8746], ["C", "1a", 0, 0, 0], ["C", "2c", 0, 0, 0.2509], ["O", "1b", 0, 0, 0.5]], "relaxed_in": "r²SCAN", "starting_structure": "a calculated one, made by putting other elements into a structure from the Materials Project or the Crystallography Open Database and relaxing it with the learned potential PET-OMat"}, "ground_state": {"method": "r²SCAN", "program": "our DFT code", "energy_above_hull_meV_per_atom": 30, "magnetic_order": "none"}, "notes_on_the_results": {"notes": ["Within 1.5 eV of the Fermi level the density of states, per eV and atom and averaged over about 0.1 eV, is highest (0.97) at −1.25 eV. It stays above half of that from −1.53 to −0.28 eV, which reaches beyond those 1.5 eV. Within 1.5 eV of the Fermi level it is lowest (0.35) at the Fermi level."]}, "run_times": {"this_property": ["Our DFT code, r²SCAN single point with density of states (16 atoms, 507 k-points, 1,875-point k-mesh for the density of states): 26 s on 16 vCPUs (AMD EPYC)."]}}